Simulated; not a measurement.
{"formula": "CdH2Se2O8", "space_group": "P2_1/c", "property": "effective masses", "method": {"name": "r²SCAN without spin–orbit coupling or phonons, as the bare bands' conductivity masses, averaged over each edge's carriers at 300 K", "program": "The DFT code and BoltzTraP2 26.3.1", "known_error": "We have no test on bands as narrow as its holes', whose masses depend strongly on the functional, and whose real carriers often hop as small polarons, while in our tests the electrons' masses of 12 semiconductors were 8% off HSE06's."}, "notes": ["A carrier's mass is the harmonic mean over directions.", "The distance to the next band is the least at one k-point, among the states within 0.1 eV of the edge.", "Coordinates of k are in the reciprocal axes of the conventional cell.", "The remaining notes are on the crystal's structure and ground state.", "The gap in r²SCAN is typically 20 to 30% too narrow, by our tests."], "values": {"electron_mass_mₑ": 0.51, "electron_masses_by_direction_mₑ": {"at 6° from c": 0.48, "at 6° from the normal to the bc plane": 0.49, "along b": 0.56}, "electron_density_of_states_mass_mₑ": 0.5, "effective_density_of_conduction_states_at_300_K_per_cm3": 8.9e+18, "conduction_bottom_at": "Γ", "distance_to_the_next_conduction_band_eV": 0.98, "hole_mass_mₑ": 9.1, "hole_masses_by_direction_mₑ": {"at 10° from a": 5.0, "along b": 14, "at 10° from the normal to the ab plane": 17}, "hole_density_of_states_mass_mₑ": 11, "effective_density_of_valence_states_at_300_K_per_cm3": 9.1e+20, "valence_top_at": "zone-boundary point k = (0.5, 0.5, −0.5)", "distance_to_the_next_valence_band_eV": 0.0}, "structure": {"cell": {"a": 7.038, "b": 10.537, "c": 10.18, "beta": 110.2}, "sites": [["Cd", "4e", 0.1323, 0.0278, 0.3041], ["H", "4e", 0.2936, 0.0344, 0.9057], ["H", "4e", 0.3187, 0.7189, 0.6965], ["Se", "4e", 0.1253, 0.1802, 0.9864], ["Se", "4e", 0.3423, 0.5761, 0.1522], ["O", "4e", 0.083, 0.1723, 0.1326], ["O", "4e", 0.0747, 0.6425, 0.6502], ["O", "4e", 0.193, 0.6022, 0.9923], ["O", "4e", 0.2105, 0.5207, 0.2455], ["O", "4e", 0.2205, 0.1842, 0.466], ["O", "4e", 0.3059, 0.0653, 1.0012], ["O", "4e", 0.4354, 0.7222, 0.2201], ["O", "4e", 0.4587, 0.5095, 0.8255]], "relaxed_in": "r²SCAN", "starting_structure": "a calculated one from the Materials Cloud three-dimensional crystals database, as copied in the data set Massive Atomic Diversity"}, "ground_state": {"method": "r²SCAN", "program": "dft", "energy_above_hull_meV_per_atom": 11, "magnetic_order": "none"}, "notes_on_the_results": {"notes": ["Two bands meet at the valence top, to within 5 meV."]}, "run_times": {"this_property": ["r²SCAN single point with band energies, 6 runs (52 atoms, 20 k-points): from 13 s (bands at 5 k-points) to 3.2 min (bands at 320 k-points) on 16 vCPUs (AMD EPYC), summing to 10 min.", "BoltzTraP2, band interpolation and Boltzmann transport (52 atoms, 15 bands, 435 irreducible k-points): 18 s on 4 vCPUs (AMD EPYC).", "Together these used 2.8 vCPU-hours."]}}